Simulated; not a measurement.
{"formula": "Ba2LaPd4Sn3", "space_group": "P-4m2", "property": "optical response and colour of a metal", "method": {"name": "r²SCAN", "program": "dft", "known_error": "In our tests on 21 metals, its reflectance near 633 nm missed the measured one by 4 percentage points in the median, but by 19 to 28 in copper, TiN and AuAl₂, and in an earlier test by 38 in VN."}, "notes": ["The spectrum is that of independent particles, without local fields or spin–orbit coupling. The free electrons' damping isn't calculated, but taken as 0.1 eV. The transitions between bands are smeared by 0.1 eV, and their lifetimes, which would smooth peaks and dips, are left out.", "A reflectance is a flat surface's at normal incidence, and the colour is that of its mirror reflection in daylight. They and ε are means over polarisations. The film is free-standing and has that mean ε, and the sunlight is AM1.5G. The sphere is far smaller than the wavelength, and a value for a range is a mean over photon energy.", "r²SCAN misplaces the f levels of La, so the transitions from or to them are unreliable.", "The lowest plasmon is taken as the first energy at which ε₁ rises through zero with an ε₂ under 2, or under 5 if that zero is sharp. The strongest peak of energy loss can lie far higher. Over 8 eV ε₁ often grazes zero, so the plasmon can be many eV wide, and another zero could have counted. Its energy hasn't been tested against measurement."], "structure": {"cell": {"a": 4.806, "c": 11.185}, "sites": [["Ba", "2g", 0, 0.5, 0.2709], ["La", "1a", 0, 0, 0], ["Pd", "1c", 0.5, 0.5, 0.5], ["Pd", "1d", 0, 0, 0.5], ["Pd", "2g", 0, 0.5, 0.8553], ["Sn", "1b", 0.5, 0.5, 0], ["Sn", "2g", 0, 0.5, 0.6132]], "relaxed_in": "r²SCAN", "starting_structure": "a calculated one from the Alexandria database"}, "values": {"unscreened_plasma_energy_of_free_electrons_eV": 2.87, "least_unscreened_plasma_energy_over_polarisations_eV": 1.44, "polarisation_of_plasmon_and_onset": "across c", "lowest_plasmon_eV": 11.6, "interband_onset_eV": null, "reflectance_percent": {"450 nm": 37, "550 nm": 46, "633 nm": 48, "650 nm": 48}, "permittivity_at_633_nm": {"ε1": -1.0, "ε2": 11}, "interband_ε2": {"0.5 eV": 56, "0.75 eV": 33, "1 eV": 26, "1.25 eV": 24, "1.5 eV": 19, "2 eV": 11, "3 eV": 8.1, "5 eV": 7.1}, "plasmonic_quality_−ε1/ε2_at_633_nm": 0.09, "colour_CIELAB": {"L*": 74, "a*": -2, "b*": 10, "C*": 10}, "sunlight_absorbed_by_an_opaque_piece_percent": 47, "daylight_through_a_10_nm_film_percent": 39, "width_of_hyperbolic_range_eV": 0.0, "absorption_of_a_small_sphere_in_water_um2_per_um3": {"400 to 700 nm": 23, "700 to 1350 nm": 8.0}, "mean_interband_ε2_from_800_to_2500_nm": 29}, "ground_state": {"method": "r²SCAN", "program": "dft", "energy_above_hull_meV_per_atom": 58, "magnetic_order": "none"}, "notes_on_the_results": {"notes": ["The free electrons' plasma energy is 2.87 eV (3.4 across c and 1.4 along c). The plasmon is given for light polarised across c, where the crystal conducts best. That polarisation's ε₁ first rises through zero at 1.71 eV, but with an ε₂ of 11 that is too damped to count as a plasmon. The lowest zero that is sharp, or has little loss, is the plasmon at 11.60 eV.", "For light polarised across c, the ε₂ of the transitions between bands is already over 1 at 0.3 eV, the lowest energy that is looked at, so no onset is given. A clear window, in which it stays under 1 just above the plasmon, is looked for only where the plasmon lies under 5 eV.", "At 633 nm, by axis, ε is 3.1 + 11i across c and −9.2 + 12i along c. Depending on the polarisation, it reflects 40% across c and 65% along c, a contrast of 25 points.", "The absorption of a small sphere of it in water has no strong, clear peak between 0.5 and 5 eV, but rises to 72 μm² per μm³ by 5 eV. The sphere's plasmon needs ε₁ near −3.5 and a small ε₂.", "From 1.72 eV to 2.69 eV, ε₁ is negative for one polarisation and positive for another, and that is the widest of several such stretches. But to count as hyperbolic it has to be larger in size than ε₂ in both, and no such range is 0.05 eV wide. Within that stretch it comes nearest at 1.96 eV, where ε is 3.1 + 11i across c and −9.2 + 12i along c."]}, "run_times": {"this_property": ["r²SCAN single point with independent-particle optics (10 atoms, 256 k-points, 128-point k-mesh for the optics, 190 bands, k·p interpolation between the k-points): 3.0 min on 4 vCPUs (AMD EPYC)."]}}